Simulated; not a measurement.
{"property": "cleavage", "host": "FeAl", "host_structure": "B2", "plane": "(1 0 0)", "series": ["The cleavage of B2 FeAl", "The cleavage of B2 crystals on (1 0 0)"], "definition": "The work of separation is the energy to part the crystal at a cut, per unit area, and so is the sum of the two new faces' energies. The rigid one moves the two sides apart with no atom relaxed, and the traction is its slope with the opening. The cut is the one with the lowest relaxed work that was found in the plane's own cell, and the lowest work also counts any wider cell that was searched. Griffith's toughness is the stress intensity at which a sharp mode-I crack on this plane releases the lowest work, by anisotropic elasticity in plane strain. It is given as a range over the directions of the crack's front. It leaves out lattice trapping and plastic flow, so a ductile metal's real toughness is far higher. The z axis is the plane's normal, so a slab's upper face is (1 0 0).", "method": "r²SCAN in VASP 6.6.1 (a patched build), on 12 atoms that are 17.0 Å thick, in a cell of 2.84 × 2.84 Å, with about 12.5 Å of vacuum once they're apart. The learned potential PET-MAD ranked 1 cut of the plane's own cell, and searched the lowest for other forms, in 58 relaxations from shakes and bursts of heat. It searched 2 doubled cells and the 2×2 one likewise, for reconstructions and stepped cuts, in 1340 more. r²SCAN then relaxed the starts that are listed, and every value and structure here is DFT's. No atom was added or removed, and a reconstruction of a longer period would be missed. Proposed forms in which a layer peels off were left out, since in a metastable crystal they begin another phase. So were clean faces on which the search's heat or hard shakes had put an atom on another element's site, or sunk one metal below another, which takes diffusion. The slab's middle, with 4 of its atoms, was held as in the crystal. The rest was relaxed on 98 k-points, and the energy is on 288 k-points, with Methfessel–Paxton smearing of 0.2 eV and, where its faces differ, a dipole correction. A relaxation had that only if the slab has a gap and its two vacuum levels differ by over 1 eV. The closed cell has the same points in the plane, and its cut was opened by lengthening its third vector, with fewer points along that as it opens, which can move the curve's tail by up to 3% of the work. All values are from plane waves to 600 eV and the PAW datasets Fe_sv_GW and Al. Stresses were corrected for the basis's Pulay stress. The clean cells were run without spin. PBEsol, RPBE and r²SCAN+rVV10 repeated the key energies, and the traction at r²SCAN's peak, as single points on its structures, strained to their own lattices, but for r²SCAN+rVV10, which is on r²SCAN's. The other functionals had the starting moments of r²SCAN's magnetic states, and tried no others. Bader's charges are from critic2. Neighbours are listed out to 3.00 Å, or to 1.22 times the nearest one's distance if that is more, and gaps are those on the k-mesh. There is no spin–orbit coupling, zero-point motion or temperature.", "known_errors": "The main method missed its check against published measurements, most of them taken from abstracts or at second hand: Griffith's toughness was off by 64% (1.3 MPa√m) at the median of 12 measured planes of metallic crystals, and too low in 9, as plastic flow adds to the real one, and the order was right in 60% of the pairs whose measurements differ by over 30%. The plane of lowest toughness was one that is seen to cleave most readily in 36 of 47 crystals. In a sample of planes, a finer k-mesh or a thicker slab moved the work by under 1%, but by 3% where a face reconstructs deeply. Single points in a second code, our DFT code, on the same structures gave most works within 2%, and all within about 4%. With dispersion a slab still attracts its images: twice the vacuum raised such functionals' works by up to 0.013 J/m², which is 3% of a layered crystal's. A harder search of the wider cells was then added wherever a wider form competes, except in metallic elements, but such a plane may have a still lower one. The traction is that of the cut of the lowest rigid work, and on the learned potential another cut's peak is over 10% lower in 4% of planes.", "doubts": ["r²SCAN gives the unstrained FeAl moments of up to 0.84 μB, which lower it by 41 meV an atom. It isn't a ferromagnet, so that was taken as the functional's error, and its own atoms were given no moments."], "rigid_work_of_separation_J_per_m2": {"r2SCAN": 6.31, "PBEsol": 6.38, "RPBE": 5.35, "r2SCAN+rVV10": 6.83}, "relaxed_work_of_separation_J_per_m2": {"r2SCAN": 5.98, "PBEsol": 6.12, "RPBE": 5.09, "r2SCAN+rVV10": 6.5}, "relaxed_work_of_separation_in_a_wider_cell_J_per_m2": {"r2SCAN": 5.6, "PBEsol": 5.75, "RPBE": 4.79, "r2SCAN+rVV10": 6.11}, "agreement_on_the_lowest_work": "The methods span 1.32 J/m², or 24% of their mean size.", "peak_traction_GPa": {"r2SCAN": 37.7, "PBEsol": 36.5, "RPBE": 31.6, "r2SCAN+rVV10": 38.8}, "agreement_on_the_traction": "The methods span 7.2 GPa, or 20% of their mean size.", "opening_at_the_peak_r2SCAN_ang": 0.7, "Griffith_toughness_r2SCAN_MPa_sqrt_m": [1.28, 1.31], "stiffness_along_the_normal_r2SCAN_GPa": 299, "cut": {"bonds_broken_in_the_cell": "4 Fe–Al of 2.46 Å, 1 Al–Al of 2.84 Å, 1 Fe–Fe of 2.84 Å", "outermost_atoms": "1 Fe on the upper face and 1 Al on the lower", "gap_between_its_atomic_planes_ang": 1.42, "bonds_broken_per_nm2": 74.4, "rigid_work_per_broken_bond_r2SCAN_eV": 0.53}, "perfect_crystal_r2SCAN": {"space_group": "Pm-3m (221)", "conventional_cell_to_which_the_indices_refer": {"a_ang": 2.84}, "atoms": [{"element": "Al", "neighbours_ang": "8 Fe at 2.459, 6 Al at 2.840", "bader_charge_e": 1.93}, {"element": "Fe", "neighbours_ang": "8 Al at 2.459, 6 Fe at 2.840", "bader_charge_e": -1.93}]}, "rigid_opening_r2SCAN": {"columns": ["opening_ang", "energy_J_per_m2", "traction_GPa"], "rows": ["0 | 0.0 | 0.02", "0.15 | 0.138 | 17.0", "0.3 | 0.484 | 28.3", "0.45 | 0.963 | 34.6", "0.6 | 1.512 | 37.6", "0.7 | 1.888 | 37.7", "0.8 | 2.266 | 37.6", "1.05 | 3.149 | 32.5", "1.4 | 4.136 | 23.7", "1.9 | 5.075 | 14.3", "2.6 | 5.765 | 6.4", "3.6 | 6.141 | 1.71", "apart | 6.311 | –"]}, "starts_on_the_coarser_mesh_r2SCAN": [{"start": "the rigid cut", "work_J_per_m2": 5.98, "ended": "as the one given"}, {"start": "a shake of the best", "work_J_per_m2": 5.99}, {"start": "the potential's lowest", "cells": 4, "work_J_per_m2": 5.6, "ended": "as the one given"}, {"start": "the potential's lowest", "cells": 2, "work_J_per_m2": 5.65}], "relaxed_slab_r2SCAN": {"work_function_eV": {"upper_face": 4.12, "lower_face": 3.15}, "outermost_atoms_of_the_upper_face": [{"element": "Fe", "depth_ang": 0.0, "moved_outwards_ang": -0.08, "moved_sideways_ang": 0.0, "neighbours_ang": "4 Al at 2.442, 1 Fe at 2.776, 4 Fe at 2.840", "bader_charge_e": -0.95}, {"element": "Al", "depth_ang": 1.39, "moved_outwards_ang": -0.05, "moved_sideways_ang": 0.0, "neighbours_ang": "8 Fe at 2.441, 1 Al at 2.808, 4 Al at 2.840", "bader_charge_e": 1.91}], "outermost_atoms_of_the_lower_face": [{"element": "Al", "depth_ang": 0.0, "moved_outwards_ang": -0.16, "moved_sideways_ang": 0.0, "neighbours_ang": "4 Fe at 2.345, 1 Al at 2.681, 4 Al at 2.840", "bader_charge_e": 1.53}, {"element": "Fe", "depth_ang": 1.21, "moved_outwards_ang": 0.05, "moved_sideways_ang": 0.0, "neighbours_ang": "4 Al at 2.345, 4 Al at 2.489, 4 Fe at 2.840, 1 Fe at 2.893", "bader_charge_e": -2.5}], "structure": {"cell_ang": [[2.84, 0.0, 0.0], [0.0, 2.84, 0.0], [0.0, 0.0, 28.1]], "atoms_ang": ["Al -1.420 -1.420 6.412", "Fe 0.000 0.000 7.623", "Al -1.420 -1.420 9.093", "Fe 0.000 0.000 10.515", "Al -1.420 -1.420 11.930", "Fe 0.000 0.000 13.350", "Al -1.420 -1.420 14.770", "Fe 0.000 0.000 16.190", "Al -1.420 -1.420 17.594", "Fe 0.000 0.000 19.015", "Al -1.420 -1.420 20.402", "Fe 0.000 0.000 21.791"]}}, "slab_in_the_wider_cell_r2SCAN": {"cell": "5.68 × 5.68 Å", "sort": "a reconstruction of the same cut", "work_function_eV": {"upper_face": 4.87, "lower_face": 3.15}, "outermost_atoms_of_the_upper_face": [{"element": "Fe", "depth_ang": 0.0, "neighbours_ang": "2 Fe at 2.248, 1 Al at 2.346, 2 Al at 2.490, 1 Al at 2.665, 1 Fe at 2.853", "bader_charge_e": -0.8}, {"element": "Al", "depth_ang": 1.1, "neighbours_ang": "4 Fe at 2.573, 4 Fe at 2.665, 4 Al at 2.857", "bader_charge_e": 1.3}, {"element": "Al", "depth_ang": 1.41, "neighbours_ang": "4 Fe at 2.448, 4 Fe at 2.490, 1 Al at 2.837, 4 Al at 2.857", "bader_charge_e": 1.83}, {"element": "Al", "depth_ang": 1.73, "neighbours_ang": "8 Fe at 2.350, 1 Al at 2.541, 4 Al at 2.857", "bader_charge_e": 1.97}], "outermost_atoms_of_the_lower_face": [{"element": "Al", "depth_ang": 0.0, "neighbours_ang": "4 Fe at 2.345, 1 Al at 2.683, 4 Al at 2.840", "bader_charge_e": 1.51}, {"element": "Fe", "depth_ang": 1.21, "neighbours_ang": "4 Al at 2.345, 4 Al at 2.490, 4 Fe at 2.840, 1 Fe at 2.899", "bader_charge_e": -2.47}], "structure": {"cell_ang": [[5.68, 0.0, 0.0], [0.0, 5.68, 0.0], [0.0, 0.0, 28.1]], "atoms_ang": ["Al -1.420 -1.420 6.402", "Fe 0.001 0.000 7.612", "Al -1.420 -1.420 9.084", "Fe 0.001 0.000 10.511", "Al -1.420 -1.420 11.930", "Fe 0.000 0.000 13.350", "Al -1.420 -1.420 14.770", "Fe 0.000 0.000 16.190", "Al -1.420 -1.420 17.591", "Fe 0.058 0.058 19.049", "Al -1.420 -1.420 20.132", "Fe -0.295 -0.296 21.858", "Al -1.420 1.420 6.401", "Fe 0.001 2.840 7.612", "Al -1.420 1.420 9.084", "Fe 0.001 2.840 10.511", "Al -1.420 1.420 11.930", "Fe 0.000 2.840 13.350", "Al -1.420 1.420 14.770", "Fe 0.000 2.840 16.190", "Al -1.420 1.420 17.609", "Fe 0.058 2.782 19.049", "Al -1.420 1.420 20.446", "Fe -0.295 3.136 21.858", "Al 1.420 -1.420 6.401", "Fe 2.840 0.000 7.612", "Al 1.420 -1.420 9.084", "Fe 2.840 0.000 10.511", "Al 1.420 -1.420 11.930", "Fe 2.840 0.000 13.350", "Al 1.420 -1.420 14.770", "Fe 2.840 0.000 16.190", "Al 1.420 -1.420 17.609", "Fe 2.782 0.058 19.049", "Al 1.420 -1.420 20.446", "Fe 3.136 -0.296 21.858", "Al 1.420 1.420 6.400", "Fe 2.840 2.840 7.612", "Al 1.420 1.420 9.084", "Fe 2.840 2.840 10.511", "Al 1.420 1.420 11.930", "Fe 2.840 2.840 13.350", "Al 1.420 1.420 14.770", "Fe 2.840 2.840 16.190", "Al 1.420 1.420 17.562", "Fe 2.782 2.782 19.049", "Al 1.420 1.420 20.756", "Fe 3.136 3.136 21.858"]}}, "run_times": ["r²SCAN relaxation of the crystal, in VASP (2 atoms): 141 s on 16 vCPUs (AMD EPYC).", "a search of cuts and their faces on the learned potential PET-MAD (12 atoms): 95 s on 16 vCPUs (Intel Xeon).", "r²SCAN relaxation of a slab, in VASP (12 atoms): 879 s on 16 vCPUs (AMD EPYC).", "r²SCAN relaxation of a slab, from a shake, in VASP (12 atoms): 793 s on 16 vCPUs (AMD EPYC).", "r²SCAN single point of the closed cell, in VASP (12 atoms): 436 s on 16 vCPUs (AMD EPYC).", "r²SCAN single point of a slab, in VASP, 2 runs (12 atoms): 522 to 915 s each on 16 vCPUs (AMD EPYC, Intel Xeon).", "r²SCAN single point of a partly opened cut, in VASP, 11 runs (12 atoms): 359 to 920 s each on 16 vCPUs (AMD EPYC, Intel Xeon).", "PBEsol relaxation of the crystal, in VASP (2 atoms): 16 s on 16 vCPUs (Intel Xeon).", "PBEsol single point of the closed cell, in VASP (12 atoms): 158 s on 16 vCPUs (AMD EPYC).", "PBEsol single point of a slab, in VASP, 2 runs (12 atoms): 241 to 278 s each on 16 vCPUs (AMD EPYC).", "PBEsol single point of a partly opened cut, in VASP (12 atoms): 241 s on 16 vCPUs (Intel Xeon).", "RPBE relaxation of the crystal, in VASP (2 atoms): 35 s on 16 vCPUs (AMD EPYC).", "RPBE single point of the closed cell, in VASP (12 atoms): 143 s on 16 vCPUs (Intel Xeon).", "RPBE single point of a slab, in VASP, 2 runs (12 atoms): 299 to 312 s each on 16 vCPUs (AMD EPYC, Intel Xeon).", "RPBE single point of a partly opened cut, in VASP (12 atoms): 298 s on 16 vCPUs (AMD EPYC).", "r²SCAN+rVV10 single point of the closed cell, in VASP (12 atoms): 351 s on 16 vCPUs (AMD EPYC).", "r²SCAN+rVV10 single point of a slab, in VASP, 2 runs (12 atoms): 760 to 1,249 s each on 16 vCPUs (AMD EPYC, Intel Xeon).", "r²SCAN+rVV10 single point of a partly opened cut, in VASP (12 atoms): 531 s on 16 vCPUs (AMD EPYC).", "a search of faces in a wider cell on the learned potential PET-MAD, 10 runs (24 to 48 atoms): 209 to 1,864 s each on 16 vCPUs (AMD EPYC, Intel Xeon).", "r²SCAN relaxation of a slab, in VASP, 4 runs (24 to 48 atoms): 1,078 to 3,383 s each on 32 vCPUs (AMD EPYC, Intel Xeon).", "r²SCAN single point of a slab, in VASP, 2 runs (48 atoms): 5,440 to 7,081 s each on 32 vCPUs (AMD EPYC, Intel Xeon).", "PBEsol single point of a slab, in VASP, 2 runs (48 atoms): 1,686 to 2,275 s each on 32 vCPUs (AMD EPYC, Intel Xeon).", "RPBE single point of a slab, in VASP, 2 runs (48 atoms): 1,846 to 1,925 s each on 32 vCPUs (AMD EPYC).", "r²SCAN+rVV10 single point of a slab, in VASP, 2 runs (48 atoms): 4,923 to 5,924 s each on 32 vCPUs (AMD EPYC).", "r²SCAN phonons and stiffness of the unstrained crystal, in VASP (32 atoms): 2,928 s on 32 vCPUs (AMD EPYC)."]}